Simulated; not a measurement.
{"formula": "Co8MnS8", "space_group": "Fm-3m", "property": "a calculation that gave no result", "of": {"calculation": "magnetocrystalline anisotropy", "settings": {"functional": "r2SCAN", "self-consistent": false}}, "method": {"name": "magnetocrystalline anisotropy, for the crystal as relaxed in r²SCAN", "program": "dft"}, "notes": ["The remaining notes are on the crystal's structure and ground state.", "r²SCAN can give a metal moments that are too large, or that the real one lacks, and can choose the wrong order.", "r²SCAN puts the magnetic metals Cr, Fe and Co too low in energy beside many of their compounds, so this crystal's energy above the hull may be too high."], "caution": "The crystal's structure or ground state is in some doubt; see the notes after the results.", "structure": {"cell": {"a": 10.014}, "sites": [["Co", "32f", 0.3738, 0.3738, 0.3738], ["Mn", "4a", 0, 0, 0], ["S", "8c", 0.25, 0.25, 0.25], ["S", "24e", 0.2473, 0, 0]], "relaxed_in": "r²SCAN", "starting_structure": "a guess, made by putting other elements into another crystal's structure, and relaxing or resizing it with learned potentials"}, "ground_state": {"method": "r²SCAN", "program": "dft", "energy_above_hull_meV_per_atom": 115, "magnetic_order": "ferrimagnetic"}, "notes_on_the_results": {"notes": ["The anisotropy is not settled, since the spins' response to spin–orbit coupling comes out unstable. An unstable response may be the method's fault, or the calculated collinear order may be no minimum.", "The remaining notes are on the crystal's structure and ground state.", "In its magnetic order, a distortion shifts atoms by up to 0.02 Å, which is averaged out in the structure that is given."]}, "run_times": {"this_calculation": ["r²SCAN single point with force-theorem magnetic anisotropy, stopped by an error, 3 runs (17 atoms, 6×6×6 k-mesh, spin-polarised): 71 s to 2.9 min each on 16 vCPUs (AMD EPYC), summing to 5.5 min."]}}